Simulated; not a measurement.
{"formula": "Zr2CdIn", "space_group": "Cmmm", "property": "orbital make-up of the electronic states", "method": {"name": "r²SCAN, with Löwdin's projections of the states", "program": "our DFT code", "known_error": "In our tests on 61 crystals, our DFT code and VASP agreed within 0.05 eV on a centre and 1 point on a share nine times in ten, but another choice of orbitals often changes a share by 10 to 60% of itself, and typically moves a centre by 0.1 eV, or by 0.3 for an early metal's d and 0.7 for a metal's p."}, "notes": ["Our DFT code projects the states on free atoms' orbitals, made orthogonal by Löwdin's method, and our own script averages over energy, so counts and shares are approximate.", "A shell's centre is the mean energy of the middle 80% of its filled states, over all its element's atoms, and its marks are the means around their 10% and 90% points. Its count includes its share of the bonds, so a formally empty shell has one too.", "In our tests against measurement (in arXiv:1505.05245 and arXiv:2007.11150), r²SCAN put the d states of Zn and Cd 1.6 to 3.2 eV too high.", "Energies are from the Fermi level, and states are counted down to −17 eV. A shell may have gaps between its marks, so its centre is a mean and needn't be a level. Weight in a distant band can pull a mark far out, and the centre too.", "Densities of states are of both spins, and are converged to about 5%, except beside narrow peaks and in dips. Those at the Fermi level are averaged over about 0.1 eV, so beside a steep edge they take in its tail.", "The rest of the states lies in shells that aren't named, such as most elements' outer s, or in no orbital, as between the atoms. Most metals' empty p shells aren't projected on, so their neighbours' counts and shares take in part of that weight.", "These states are calculated without spin–orbit coupling, which would split In 5p."], "values": {"filled_shells": {"Zr 4d": {"electrons_per_atom": 3.3, "centre_eV": -1.36, "lower_mark_eV": -4.3, "upper_mark_eV": -0.2}, "Cd 4d": {"electrons_per_atom": 9.9, "centre_eV": -8.87, "lower_mark_eV": -9.1, "upper_mark_eV": -8.6}, "In 5s": {"electrons_per_atom": 1.1, "centre_eV": -5.98, "lower_mark_eV": -8.0, "upper_mark_eV": -3.0}, "In 5p": {"electrons_per_atom": 2.5, "centre_eV": -2.53, "lower_mark_eV": -5.8, "upper_mark_eV": -0.7}}, "states_at_the_fermi_level_per_eV_per_atom": 0.69, "mean_states_per_eV_per_atom_in_ranges_from_the_fermi_level": {"−1.5 to 0 eV": 0.92, "−0.3 to 0 eV": 0.93, "0 to 0.3 eV": 0.55, "0 to 1.5 eV": 0.51}, "shares_at_the_fermi_level_percent": {"Zr 4d": 83, "In 5p": 8, "Cd 4d": 1, "the rest": 9}, "states_at_the_fermi_level_per_eV_per_atom_of_its_element": {"Zr 4d": 1.14, "Cd 4d": 0.017, "In 5s": 0.009, "In 5p": 0.21}}, "structure": {"cell": {"a": 6.284, "b": 8.736, "c": 3.154}, "sites": [["Zr", "4e", 0.25, 0.25, 0], ["Cd", "2c", 0.5, 0, 0.5], ["In", "2d", 0, 0, 0.5]], "relaxed_in": "r²SCAN", "starting_structure": "a calculated one from the Alexandria database"}, "ground_state": {"method": "r²SCAN", "program": "our DFT code", "energy_above_hull_meV_per_atom": 0, "magnetic_order": "none"}, "notes_on_the_results": {"notes": ["Within 1.5 eV of the Fermi level the density of states, per eV and atom and averaged over about 0.1 eV, is highest (1.08) at −0.40 eV. It stays above half of that from −1.63 to +0.13 eV, which reaches beyond those 1.5 eV. Within 1.5 eV of the Fermi level it is lowest (0.42) at +1.10 eV."]}, "run_times": {"this_property": ["Our DFT code, r²SCAN single point with density of states (4 atoms, 539 k-points, 3,549-point k-mesh for the density of states): 17 s on 4 vCPUs (AMD EPYC)."]}}